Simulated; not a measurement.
{"reaction": "[Cd(H₂O)₇]²⁺ + NO₃⁻ ⇌ [Cd(NO₃)(H₂O)₅]⁺ + 2 H₂O", "what": "Binding of NO₃⁻, to give Cd(II) with 1 × nitrate, at a net charge of +1", "ligand": {"name": "nitrate", "as_a_neutral_molecule": "HNO₃", "SMILES_without_its_movable_protons,_and_with_its_donors_numbered": "[O-:1][N+]([O-:2])=[O:3]"}, "about": "An equilibrium in water at 25 °C and infinite dilution, of the sort that decides what wet etches, cleans and polishes dissolve and keep in solution. A complex here has one central atom, and is given in its lowest form found, with whatever number of bound waters that has. Ions and ligands are crossed to fill series, so many of these species would really precipitate, polymerise or react further, or form too slowly to be seen, and none of that is considered.", "series": ["Binding of NO₃⁻, to give M(II) with 1 × nitrate, at a net charge of +1", "Binding of L, with a charge of −1, to give Cd(II) with 1 × L, at a net charge of +1", "Binding of NO₃⁻, to give Cd(II) with n × nitrate, at a net charge of +2 − n"], "method": {"solvent": "There are two models of the water, both inside a continuum. The fuller one gives each solute 12 explicit outer waters, beyond any that are bound to its centre. The other has no outer waters. The continuum has no hydrogen bonds, and hydrates small or highly charged ions too weakly, so without outer waters a reaction that neutralises charge is often too favourable by many powers of ten.", "structures": "The learned potential OrbMol-v2, with a cheap continuum and corrections from DFT, searched the number of bound waters, the donors, the protons' places, the shape and the conformation. The lowest forms were then relaxed in B3LYP-D4 by PySCF, in C-PCM water with SMD's radii, with def2-SVP on H to F, def2-TZVP on heavier atoms (less the main groups' f functions), and diffuse functions on N, chalcogens and halogens. They were ranked by their free energy in ωB97M-V, the main method, less 8 kJ/mol for each bound water, which is our estimate of its gain from outer waters. The lowest was given outer waters, as were any close second and any likely form with one or two more bound waters, which may last only among outer ones. The lowest of those was then taken, by that method and the potential's vibrations, or by DFT's own where those were in doubt. It's used in every method. The model with no outer waters uses the form from which that cluster was begun, which needn't be its own lowest. Except under its clusters, a species is described below as it is with no outer waters.", "outer_waters": "The learned potential searched about 250 arrangements of the outer waters on that form, and B3LYP-D4 relaxed the whole of the likeliest cluster in which the solute keeps its protons and ligands. Its vibrations are from one-sided differences of DFT's forces, less the potential's estimate of their anharmonic error. A solute X has the chemical potential of X(H₂O)₁₂, less that of (H₂O)₁₂ at a twelfth of the liquid's concentration. One minimum so stands for the liquid's many arrangements. Bound waters may come off as it relaxes, which leaves more than 12 outer ones, and those further ones are subtracted at water's own chemical potential. The solute's conformation isn't searched again among the waters, so it may keep an inner hydrogen bond that they would really open. A free ligand, or an ion with only water's ligands, usually has the mean of two or three independent searches. Any CCSD(T) value with outer waters is ωB97M-V's, plus what CCSD(T) changes in the reaction without them, in which each proton is for this counted as H₃O⁺ less H₂O. There is none if a species has another form among the waters.", "free_energies": "All methods share the terms for nuclear motion: a rigid rotor with B3LYP-D4's unscaled harmonic vibrations, from differences of its forces, with Grimme's free-rotor entropy for modes under about 100 cm⁻¹. Small imaginary wavenumbers, which waters' nearly free turns often give, count as real. The terms include the spin's multiplicity and the symmetry number, which for a complex and its clusters is that of its donors on the nearest ideal polyhedron, halved if it's chiral and its ligand isn't. A linear complex has the whole molecule's, if that is larger. Other forms, conformers and orbital degeneracy aren't counted. Solutes are at 1 mol/L, and water is the pure liquid.", "energies": "Final energies are single points by PySCF, in the def2-TZVPD basis with density fitting, in SMD's continuum of water at 25 °C, with SMD18's radii for Br and I and at least 2 Å for each metal. Elements past Kr have def2's scalar-relativistic core potentials, and there is no other relativity, no spin–orbit coupling and no counterpoise correction. The second continuum is C-PCM, with 1.2 times the van der Waals radii (1.32 Å for H, and at least 2.4 Å for metals) and no surface tensions. The values in a vacuum are on the same structures. There most ions with two or more negative charges don't bind their last electrons, which only the basis holds in. CCSD(T) is a composite estimate of its basis limit in a vacuum, with ωB97M-V's solvation energy added: Hartree–Fock in quadruple zeta, MP2's correlation extrapolated from triple and quadruple zeta (both by PySCF), and Psi4's DLPNO-CCSD(T) less its local MP2 in triple zeta, with its normal cut-offs, but for a tight one on pairs and looser ones on triples. The bases are jun-cc-pV(n+d)Z for H, B to F and Al to Cl, cc-pwCVnZ for the d block, and aug-cc-pwCVnZ less its highest diffuse shell for the heavier p block, with core potentials from Cu on. The d block's outer cores and the heavier p block's d shells are correlated, and other cores are frozen. On 14 small reactions of ours, the local approximation was 0.014 eV (0.6% of their mean size) from canonical CCSD(T) on average, and at most 0.04 eV (3%), and bound every complex a little too weakly.", "water": "With outer waters, a water molecule's chemical potential is the step from (H₂O)₁₂ to (H₂O)₁₃, by the means of about 16 searches of each. Without them, it's that of one molecule in the continuum, at 55.34 mol/L.", "properties": "Charges, spins and Wiberg's bond orders are of ωB97M-V's orbitals in SMD, in intrinsic atomic orbitals that are built on the free atoms' Hartree–Fock orbitals. The frontier levels are that calculation's too, where the lowest empty one is often a diffuse state, and the dipole is about the centre of mass.", "tests": "Of 464 species that were searched again with twice the starts, 13 came out over 14 kJ/mol lower with outer waters, which is 2.5 powers of ten in a constant, and 13 as much higher. The largest fall was 25 kJ/mol. Of 925 searches of outer waters on ions that had several, 1 ended over 25 kJ/mol above their middle one, or the lower of two. Such a stray is left out, but wouldn't be noticed in a complex with a ligand, which nearly always has only one. In 189 reactions with no outer waters, ωB97M-V/def2-QZVPPD was 2.9 kJ/mol from the main method on average (4.2% of their free energies' mean size). In 189 reactions with no outer waters, ωB97M-V by Psi4 was 0.9 kJ/mol from the main method on average (1.3% of their free energies' mean size).", "runs": "The runs below include those on rival forms, whose warnings needn't apply to the forms that are used."}, "results": [{"model": "with 12 outer waters", "equation": "[Cd(H₂O)₇]²⁺ + NO₃⁻ ⇌ [Cd(NO₃)(H₂O)₅]⁺ + 2 H₂O", "known_error": "Against 553 binding constants that were measured, or follow from measured constants, ωB97M-V's values with 12 outer waters were 2.5 powers of ten off on average (50% of their mean size), with a mean error of +1.8. The other methods' average misses were: PBE0-D3(BJ) 3.3, r²SCAN-D4 2.9, CCSD(T) 2.5 (on 131). Between like-charged cases that differ only in the ion or the ligand, the 2741 changes were off by 67% of their measured mean size, and 92% of the 1754 of a power of ten or more had the right sign. Within one oxidation state, the 2708 changes were off by 67% of their measured mean size, and 92% of the 1736 of a power of ten or more had the right sign. The check of ωB97M-V, whose marks were 2 powers of ten, 50% and 85%, was missed. For the 270 with a ligand that we class, like this one, as binding by one donor, the mean error was +0.3, with a standard deviation of 1.9. For the 137 with this case's charges, the mean error was +1.3, with a standard deviation of 2.0. For the 25 with this ion, the mean error was +1.1, with a standard deviation of 2.6. For the 27 with this ligand, the mean error was +0.6, with a standard deviation of 1.5.", "scatter": "Independent searches of one solute's outer waters scatter by about 6 kJ/mol, which here is a standard deviation of about 1.4 in the value.", "log₁₀ K of binding": {"ωB97M-V": 1.4, "PBE0-D3(BJ)": 3.4, "r²SCAN-D4": 2.4}, "agreement": "The 3 methods agree in sign, and span 2.0, or 143% of ωB97M-V's value. They share the structures and the model of the water, whose errors aren't in that spread."}, {"model": "with no outer waters", "equation": "[Cd(H₂O)₇]²⁺ + NO₃⁻ ⇌ [Cd(NO₃)(H₂O)₅]⁺ + 2 H₂O", "known_error": "Against 553 binding constants that were measured, or follow from measured constants, ωB97M-V's values with no outer waters were 9.3 powers of ten off on average (185% of their mean size), with a mean error of +9.3. The other methods' average misses were: PBE0-D3(BJ) 10.0, r²SCAN-D4 10.1, LC-ωPBE-D3(BJ) 10.4, CCSD(T) 9.1 (on 188). Between like-charged cases that differ only in the ion or the ligand, the 2741 changes were off by 121% of their measured mean size, and 93% of the 1754 of a power of ten or more had the right sign. Within one oxidation state, the 2708 changes were off by 120% of their measured mean size, and 93% of the 1736 of a power of ten or more had the right sign. The check of ωB97M-V, whose marks were 2 powers of ten, 50% and 85%, was missed. For the 270 with a ligand that we class, like this one, as binding by one donor, the mean error was +6.9, with a standard deviation of 5.1. For the 137 with this case's charges, the mean error was +7.7, with a standard deviation of 4.2. For the 25 with this ion, the mean error was +6.9, with a standard deviation of 4.5. For the 27 with this ligand, the mean error was +2.0, with a standard deviation of 1.7.", "log₁₀ K of binding": {"ωB97M-V": 3.6, "PBE0-D3(BJ)": 3.5, "r²SCAN-D4": 3.5, "LC-ωPBE-D3(BJ)": 3.9, "CCSD(T)": 5.1}, "agreement": "The 5 methods agree in sign, and span 1.6, or 44% of ωB97M-V's value. They share the structures and the model of the water, whose errors aren't in that spread.", "in_another_continuum": {"ωB97M-V in C-PCM": 5.2}}], "free_energy's_parts_kJ_per_mol": {"ωB97M-V energy in a vacuum": -694.0, "ωB97M-V SMD solvation": 687.1, "B3LYP-D4 nuclear motion, with spin and symmetry": -13.5, "total with no outer waters": -20.4, "ωB97M-V change to the model with outer waters": 12.5, "total with 12 outer waters": -7.9}, "species": [{"species": "[Cd(H₂O)₇]²⁺", "spin": "singlet", "coordination_number": 7, "shape": "capped trigonal prismatic", "bonds_to_the_centre": [{"donor": "H₂O", "B3LYP-D4_lengths_Å": [2.363, 2.377, 2.39, 2.394, 2.402, 2.414, 2.434], "ωB97M-V_bond_orders": [0.1, 0.1, 0.09, 0.09, 0.09, 0.09, 0.08]}], "ωB97M-V_charges_e": {"Cd": 1.61, "H₂O, on average": 0.06}, "most_positive_proton": {"on": "O", "ωB97M-V_charge_e": 0.429, "B3LYP-D4_bond_length_Å": 0.971}, "ωB97M-V_levels_eV": {"highest filled": -11.826, "lowest empty": 0.205}, "ωB97M-V_dipole_D": 5.0, "ωB97M-V_SMD_solvation_energy_kJ_per_mol": -905.4, "CCSD_T1_diagnostic": 0.0099, "B3LYP-D4_zero_point_energy_kJ_per_mol": 440.9, "B3LYP-D4_symmetric_stretch_of_the_bonds_to_the_centre_cm⁻¹": 290, "symmetry_number": 2, "searched": {"relaxations by the learned potential": 264, "constitutions ranked by DFT": 12, "forms that DFT began to relax": 7}, "other_forms": [{"form": "[Cd(H₂O)₆]²⁺", "spin": "singlet", "shape": "octahedral", "donors": {"H₂O": 6}, "free_energy_above_it_with_no_outer_waters_kJ_per_mol": {"ωB97M-V": -4.4, "PBE0-D3(BJ)": -9.8, "r²SCAN-D4": -1.4, "LC-ωPBE-D3(BJ)": -11.4}}, {"form": "[Cd(H₂O)₅]²⁺", "spin": "singlet", "shape": "trigonal bipyramidal", "donors": {"H₂O": 5}, "free_energy_above_it_with_no_outer_waters_kJ_per_mol": {"ωB97M-V": 10.3, "PBE0-D3(BJ)": 2.7, "r²SCAN-D4": 17.3, "LC-ωPBE-D3(BJ)": -0.6}}], "forms_compared_with_outer_waters": {"about": "Each is from its own search, and as DFT left it. Their free energies are by ωB97M-V and the learned potential's vibrations, and are unsure by about 10 kJ/mol. ", "forms": [{"form": "[Cd(H₂O)₇]²⁺", "spin": "singlet", "shape": "capped trigonal prismatic", "donors": {"H₂O": 7}, "free_energy_kJ_per_mol": 0}, {"form": "[Cd(H₂O)₆]²⁺", "spin": "singlet", "shape": "octahedral", "donors": {"H₂O": 6}, "free_energy_kJ_per_mol": 0}]}, "its_clusters_with_outer_waters": [{"hydrogen_bonds_given_to_the_outer_waters": 13, "hydrogen_bonds_taken_from_them": 3, "ωB97M-V_charge_on_them_e": 0.59, "B3LYP-D4_bonds_to_the_centre_Å": {"H₂O": [2.393, 2.398, 2.408, 2.408, 2.417, 2.456, 2.457]}, "ωB97M-V_chemical_potential_less_that_with_no_outer_waters_kJ_per_mol": -9.7}, {"hydrogen_bonds_given_to_the_outer_waters": 14, "hydrogen_bonds_taken_from_them": 4, "ωB97M-V_charge_on_them_e": 0.58, "B3LYP-D4_bonds_to_the_centre_Å": {"H₂O": [2.386, 2.4, 2.403, 2.42, 2.434, 2.437, 2.493]}, "ωB97M-V_chemical_potential_less_that_with_no_outer_waters_kJ_per_mol": -15.1}]}, {"species": "NO₃⁻", "spin": "singlet", "ωB97M-V_most_negative_donor's_charge_e": -0.6, "ωB97M-V_levels_eV": {"highest filled": -9.76, "lowest empty": 1.329}, "ωB97M-V_dipole_D": 0.0, "ωB97M-V_SMD_solvation_energy_kJ_per_mol": -255.6, "CCSD_T1_diagnostic": 0.0188, "B3LYP-D4_zero_point_energy_kJ_per_mol": 36.6, "symmetry_number": 6, "searched": {"relaxations by the learned potential": 132, "constitutions ranked by DFT": 1, "forms that DFT began to relax": 1}, "its_clusters_with_outer_waters": [{"hydrogen_bonds_given_to_the_outer_waters": 0, "hydrogen_bonds_taken_from_them": 5, "ωB97M-V_charge_on_them_e": -0.22, "ωB97M-V_chemical_potential_less_that_with_no_outer_waters_kJ_per_mol": 8.0}, {"hydrogen_bonds_given_to_the_outer_waters": 0, "hydrogen_bonds_taken_from_them": 5, "ωB97M-V_charge_on_them_e": -0.22, "ωB97M-V_chemical_potential_less_that_with_no_outer_waters_kJ_per_mol": 6.3}, {"hydrogen_bonds_given_to_the_outer_waters": 0, "hydrogen_bonds_taken_from_them": 6, "ωB97M-V_charge_on_them_e": -0.24, "ωB97M-V_chemical_potential_less_that_with_no_outer_waters_kJ_per_mol": 8.5}]}, {"species": "[Cd(NO₃)(H₂O)₅]⁺", "spin": "singlet", "coordination_number": 7, "shape": "distorted pentagonal bipyramidal", "opposite_each_other": ["H₂O and H₂O", "H₂O and H₂O", "H₂O and O of NO₃", "H₂O and O of NO₃"], "bonds_to_the_centre": [{"donor": "O of NO₃", "B3LYP-D4_lengths_Å": [2.491, 2.518], "ωB97M-V_bond_orders": [0.07, 0.07]}, {"donor": "H₂O", "B3LYP-D4_lengths_Å": [2.325, 2.327, 2.368, 2.369, 2.375], "ωB97M-V_bond_orders": [0.11, 0.11, 0.1, 0.1, 0.09]}], "ωB97M-V_charges_e": {"Cd": 1.6, "NO₃": -0.9, "H₂O, on average": 0.06}, "most_positive_proton": {"on": "O", "ωB97M-V_charge_e": 0.433, "B3LYP-D4_bond_length_Å": 0.972}, "ωB97M-V_levels_eV": {"highest filled": -10.408, "lowest empty": 0.318}, "ωB97M-V_dipole_D": 18.38, "ωB97M-V_SMD_solvation_energy_kJ_per_mol": -412.4, "CCSD_T1_diagnostic": 0.0134, "B3LYP-D4_zero_point_energy_kJ_per_mol": 355.2, "symmetry_number": 2, "searched": {"relaxations by the learned potential": 528, "constitutions ranked by DFT": 31, "forms that DFT began to relax": 16}, "other_forms": [{"form": "[Cd(NO₃)(H₂O)₅]⁺", "spin": "singlet", "shape": "octahedral", "donors": {"O of NO₃": 1, "H₂O": 5}, "free_energy_above_it_with_no_outer_waters_kJ_per_mol": {"ωB97M-V": 8.9, "PBE0-D3(BJ)": 3.5, "r²SCAN-D4": 8.3, "LC-ωPBE-D3(BJ)": 6.2}}, {"form": "[Cd(NO₃)(H₂O)₄]⁺", "spin": "singlet", "shape": "octahedral", "donors": {"O of NO₃": 2, "H₂O": 4}, "free_energy_above_it_with_no_outer_waters_kJ_per_mol": {"ωB97M-V": 8.6, "PBE0-D3(BJ)": 4.4, "r²SCAN-D4": 11.2, "LC-ωPBE-D3(BJ)": 3.4}}], "B3LYP-D4_harmonic_wavenumbers_cm⁻¹": "36i 26 33 41 50 57 63 73 82 83 87 96 108 118 121 126 143 150 206 240 262 286 294 396 409 411 418 429 485 510 516 522 535 724 758 828 1105 1326 1457 1575 1575 1576 1577 1580 3747 3748 3752 3753 3754 3825 3825 3829 3829 3831", "B3LYP-D4_atoms_Å": "Cd 0.000 0.000 0.000; O 1.201 2.048 -0.838; N 0.507 2.864 -0.174; O -0.407 2.393 0.559; O 0.712 4.078 -0.236; O 1.691 -0.026 1.596; O 1.332 -0.839 -1.769; O -1.544 -0.120 1.793; O -0.293 -2.349 0.197; O -1.651 0.331 -1.605; H 1.832 -0.122 -2.192; H -1.928 -0.498 -2.029; H -1.078 -2.593 0.713; H -2.342 -0.628 1.574; H 2.565 0.158 1.212; H 1.779 -0.895 2.021; H -0.417 -2.775 -0.667; H -1.867 0.763 2.037; H 2.006 -1.464 -1.456; H -2.464 0.706 -1.226", "its_clusters_with_outer_waters": [{"its_form_in_this_cluster": {"form": "[Cd(NO₃)(H₂O)₅]⁺", "spin": "singlet", "shape": "octahedral", "donors": {"O of NO₃": 1, "H₂O": 5}}, "hydrogen_bonds_given_to_the_outer_waters": 10, "hydrogen_bonds_taken_from_them": 5, "ωB97M-V_charge_on_them_e": 0.38, "B3LYP-D4_bonds_to_the_centre_Å": {"O of NO₃": [2.5], "H₂O": [2.261, 2.32, 2.366, 2.386, 2.401]}, "ωB97M-V_chemical_potential_less_that_with_no_outer_waters_kJ_per_mol": -10.4}], "the_first_cluster's_B3LYP-D4_atoms_Å": "Cd 0.000 0.000 0.000; O 1.100 2.209 -0.401; N 0.452 2.979 0.360; O -0.460 2.469 1.061; O 0.708 4.184 0.413; O 1.621 -0.055 1.658; O 1.712 -0.599 -1.574; O -1.601 -0.420 1.691; O -0.370 -2.337 -0.304; O -1.473 0.763 -1.537; H 2.116 0.196 -2.003; H -1.726 0.083 -2.214; H -1.273 -2.611 -0.013; H -2.162 -1.191 1.437; H 2.384 -0.551 1.281; H 1.277 -0.628 2.377; H -0.264 -2.576 -1.252; H -2.224 0.306 1.948; H 2.415 -1.016 -1.023; H -2.321 1.079 -1.125; O 0.291 -2.430 -2.957; H 0.952 -1.772 -2.627; H 0.782 -3.099 -3.457; O -2.070 -1.131 -3.387; H -1.227 -1.645 -3.379; H -2.133 -0.757 -4.278; O 3.317 -1.771 0.326; H 4.254 -2.004 0.399; H 2.801 -2.515 0.723; O -1.597 -4.040 3.147; H -0.980 -3.301 3.329; H -1.014 -4.761 2.811; O 0.276 -5.847 2.122; H -0.017 -6.313 1.324; H 0.777 -5.062 1.792; O -3.399 1.522 2.304; H -4.125 1.302 2.908; H -3.005 2.371 2.631; O 0.109 -1.718 3.370; H 0.122 -1.421 4.292; H -0.590 -1.184 2.916; O -2.686 -2.821 1.002; H -3.578 -3.108 0.758; H -2.400 -3.367 1.784; O -3.748 1.713 -0.424; H -4.527 1.200 -0.685; H -3.705 1.636 0.559; O 1.437 -3.442 1.413; H 0.786 -3.112 0.743; H 1.180 -2.949 2.217; O -2.069 3.820 2.866; H -1.364 3.504 2.258; H -1.648 3.874 3.737; O 2.606 1.728 -2.688; H 2.227 2.252 -1.956; H 3.561 1.893 -2.650"}], "run_times": ["a search by a learned potential (OrbMol-v2, with a cheap continuum), with single points by B3LYP-D4 in C-PCM water in PySCF, 4 runs (3 to 25 atoms): 18 to 315 s each on 8 vCPUs (AMD EPYC).", "relaxation of the likeliest forms by B3LYP-D4 in C-PCM water, in PySCF, 6 runs (16 to 25 atoms): 116 to 759 s each on 8 vCPUs (AMD EPYC, Intel Xeon).", "a search by a learned potential (OrbMol-v2, with a cheap continuum), with single points and forces by B3LYP-D4 in C-PCM water in PySCF, 3 runs (20 to 25 atoms): 228 to 459 s each on 8 vCPUs (AMD EPYC, Intel Xeon).", "relaxation of the likeliest forms by B3LYP-D4 in C-PCM water, in PySCF, 2 runs (3 to 4 atoms): 17 to 21 s each on 4 vCPUs (AMD EPYC).", "vibrations by B3LYP-D4 in C-PCM water, in PySCF, 2 runs (3 to 4 atoms): 5 to 14 s each on 4 vCPUs (AMD EPYC, Intel Xeon).", "def2-TZVPD single points in PySCF, in four functionals in SMD water, and in ωB97M-V also in C-PCM and a vacuum, 14 runs (3 to 22 atoms): 11 to 741 s each on 4 vCPUs (AMD EPYC, Intel Xeon).", "vibrations by B3LYP-D4 in C-PCM water, in PySCF, 7 runs (16 to 22 atoms): 158 to 497 s each on 16 vCPUs (AMD EPYC, Intel Xeon).", "a search of outer waters by a learned potential (OrbMol-v2, with a cheap continuum), 9 runs (40 to 58 atoms): 620 to 1,141 s each on 32 vCPUs (AMD EPYC, Intel Xeon).", "relaxation with outer waters by B3LYP-D4 in C-PCM water, in PySCF, 9 runs (40 to 58 atoms): 320 to 1,239 s each on 16 vCPUs (AMD EPYC, Intel Xeon).", "def2-TZVPD single points in PySCF, in three functionals in SMD water, 4 runs (56 to 58 atoms): 680 to 770 s each on 32 vCPUs (AMD EPYC).", "def2-TZVPD single points in PySCF, in three functionals in SMD water, 2 runs (55 atoms): 931 to 1,082 s each on 16 vCPUs (AMD EPYC).", "vibrations with outer waters by B3LYP-D4 in C-PCM water, in PySCF, 10 runs (40 to 58 atoms): 1,091 to 2,785 s each on 32 vCPUs (AMD EPYC, Intel Xeon).", "def2-TZVPD single points in PySCF, in three functionals in SMD water, 3 runs (40 atoms): 1,095 to 1,129 s each on 8 vCPUs (Intel Xeon)."]}